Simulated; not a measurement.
{"formula": "Y2PtZn16", "space_group": "R3m", "property": "relaxed structure and formation energy", "method": {"name": "r²SCAN", "program": "dft", "known_error": "On alloys and other crystals with few anions or none in our tests, it missed measured formation enthalpies by 0.05 eV per atom and volumes by 1.5% on average. Its competing phases and elements may have used any of our builds. Put on one zero, their energies agreed within 0.13 meV per atom in nine of ten, but about one magnetic run in fifty ended in another state."}, "notes": ["A learned potential took the relaxation's first steps, and DFT finished it. No distortion of lower symmetry was looked for, except any that an order of spins or orbitals brings, so the crystal may be unstable against one.", "The values with spin–orbit coupling rest on a further run, with no atom moved. All the others leave it out.", "The hull is built from a list of measured and predicted phases of these elements, in the same method. Most of those were relaxed by a learned potential and then loosely by DFT, which in a few left the potential's cell as it was.", "In our tests the cohesive energies of 22 transition metals missed by 0.4 eV per atom on average, and a compound carries its elements' errors in proportion.", "The states at the Fermi level are averaged over about 0.1 eV.", "A label such as Y1 counts that element's sites, in the structure's order.", "The formation energy is relative to hcp Y (ferromagnetic in r²SCAN, unlike the real metal; the moments lower that metal by about 40 meV per Y atom), fcc Pt and hcp Zn.", "Our list of phases has no other structure of this formula, so none was compared."], "structure": {"cell": {"a": 8.851, "c": 12.999}, "sites": [["Y", "3a", 0, 0, 0], ["Y", "3a", 0, 0, 0.3284], ["Pt", "3a", 0, 0, 0.5619], ["Zn", "3a", 0, 0, 0.7639], ["Zn", "9b", 0.1639, 0.8361, 0.1486], ["Zn", "9b", 0.1656, 0.8344, 0.4947], ["Zn", "9b", 0.1714, 0.8286, 0.8432], ["Zn", "18c", 0.0419, 0.3748, 0.3276]], "relaxed_in": "r²SCAN", "before_relaxation": {"source": "a calculated one from the Alexandria database", "space_group": "R3m", "cell": {"a": 8.97, "c": 13.161}, "sites": [["Y", "3a", 0, 0, 0], ["Y", "3a", 0, 0, 0.3296], ["Pt", "3a", 0, 0, 0.5613], ["Zn", "3a", 0, 0, 0.7641], ["Zn", "9b", 0.1638, 0.8362, 0.1475], ["Zn", "9b", 0.1656, 0.8344, 0.4951], ["Zn", "9b", 0.1726, 0.8274, 0.8445], ["Zn", "18c", 0.0408, 0.3737, 0.328]]}}, "values": {"formation_energy_eV_per_atom": -0.347, "energy_above_hull_meV_per_atom": 6, "cohesive_energy_eV_per_atom": 2.32, "band_gap_eV": 0.0, "states_at_fermi_level_per_eV_per_atom": 0.32, "unenhanced_sommerfeld_coefficient_mJ_per_K2_per_mol_of_atoms": 0.76, "density_g_per_cm3": 8.01, "volume_Å3_per_atom": 15.47, "magnetic_order": "none", "formation_energy_with_spin_orbit_eV_per_atom": -0.344, "band_gap_with_spin_orbit_eV": 0.0, "states_at_fermi_level_with_spin_orbit_per_eV_per_atom": 0.32, "dimensions_of_bonding": 3, "is_polar": true, "nearest_neighbours_Å": {"Zn–Zn": 2.52, "Pt–Zn": 2.63, "Y–Pt": 3.04, "Y–Zn": 3.07}, "neighbours": {"Y1": "19 Zn at 3.07 to 3.41 Å", "Y2": "1 Pt at 3.04 Å and 18 Zn at 3.15 to 3.43 Å", "Pt": "13 Zn at 2.63 to 2.88 Å and 1 Y at 3.04 Å", "Zn1": "1 Pt at 2.63 Å, 12 Zn (3 at 2.70, 3 at 2.82 and 6 at 2.91 Å) and 1 Y at 3.07 Å", "Zn2": "8 Zn at 2.52 to 2.72 Å, 1 Pt at 2.80 Å and 3 Y (1 at 3.17, 1 at 3.28 and 1 at 3.43 Å) [distorted icosahedron]", "Zn3": "9 Zn at 2.54 to 2.70 Å, 1 Pt at 2.68 Å and 2 Y at 3.33 and 3.41 Å [icosahedron]", "Zn4": "9 Zn at 2.52 to 2.82 Å and 3 Y (1 at 3.17, 1 at 3.33 and 1 at 3.38 Å) [distorted icosahedron]", "Zn5": "9 Zn at 2.54 to 2.91 Å, 1 Pt at 2.88 Å and 2 Y at 3.15 Å [distorted icosahedron]"}, "lowest_mixture_of_other_formulas": [{"formula": "Y2Zn17", "space_group": "R-3m", "share_of_atoms": 0.809, "formation_energy_eV_per_atom": -0.283, "structure_is_from": "the Materials Project"}, {"formula": "YPt2Zn4", "space_group": "P4_2/mnm", "share_of_atoms": 0.14, "formation_energy_eV_per_atom": -0.72, "structure_is_from": "Alexandria"}, {"formula": "PtZn3", "space_group": "I4/mmm", "share_of_atoms": 0.05, "formation_energy_eV_per_atom": -0.441, "structure_is_from": "the Materials Project"}], "energy_above_that_mixture_meV_per_atom": 6}, "notes_on_the_results": {"notes": ["The relaxed crystal is itself among the listed phases, one from Alexandria.", "No lower state came from starting with parallel spins."]}, "run_times": {"relaxation_and_ground_state": ["The learned potential PET-MAD, first guess at the structure, which DFT may not use (19 atoms): 17 s on 4 vCPUs (AMD EPYC).", "r²SCAN single point, 2 runs (19 atoms): 23 s (112 k-points, light settings) and 41 s (32 k-points, spin-polarised) on 4 vCPUs (Intel Xeon).", "r²SCAN single point, 3 runs (19 atoms): from 12 s to 25 s (both of those: 112 k-points, spin-polarised, light settings) on 16 vCPUs, summing to 54 s.", "r²SCAN relaxation (19 atoms, 175 k-points, 4 steps): 25 s on 16 vCPUs (Intel Xeon).", "r²SCAN single point with band energies (19 atoms, 175 k-points, bands at 98 k-points): 18 s on 16 vCPUs (AMD EPYC).", "r²SCAN single point with density of states (19 atoms, 80 k-points, 640-point k-mesh for the density of states): 22 s on 16 vCPUs (Intel Xeon).", "r²SCAN+SOC single point with density of states (19 atoms, 80 k-points, 640-point k-mesh for the density of states): 53 s on 16 vCPUs (AMD EPYC).", "Together these used 51 vCPU-minutes."]}}